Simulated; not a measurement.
{"formula": "Ca4Al6O12S", "space_group": "I-43m", "property": "shifts of the vibrations at Γ with pressure", "method": {"name": "harmonic modes at Γ, from force constants by perturbation theory in r²SCAN, in cells with 2% less and more volume, with the shape and atoms relaxed", "program": "The DFT code, with our own scripts for the modes and their slopes", "known_error": "In our tests on 14 insulators without moments, half of 62 measured slopes, all under 10 cm⁻¹ per GPa, were met within 0.4, and nine in ten within 1.1."}, "notes": ["A Grüneisen parameter is −d ln ν/d ln V, and a slope is that times the frequency over the bulk modulus, both at zero pressure and 0 K.", "In our tests, two codes' Grüneisen parameters differed by up to 0.15 for lines above 170 cm⁻¹, and mostly by up to 0.4 for those from 90 to 150, and none under 90 was compared. For a line near 90 cm⁻¹ that pressure softens fast, they were −5.9 and −4.4.", "Polar modes are taken at their transverse frequencies.", "The remaining notes are on the crystal's structure and ground state.", "The gap in r²SCAN is typically 20 to 30% too narrow, by our tests."], "structure": {"cell": {"a": 9.023}, "sites": [["Ca", "8c", 0.1777, 0.1777, 0.1777], ["Al", "12d", 0.25, 0.5, 0], ["O", "24g", 0.1461, 0.1461, 0.4253], ["S", "2a", 0, 0, 0]], "relaxed_in": "r²SCAN", "starting_structure": "a calculated one from the Materials Project"}, "values": {"highest_mode_slope_cm-1_per_GPa": 7.1, "highest_mode_gruneisen_parameter": 0.76, "least_gruneisen_parameter_of_modes_from_50_cm-1": -8.4, "modes": [{"frequency_cm-1": 64, "symmetry": "T1", "allowed_in": "neither Raman nor infrared", "gruneisen_parameter": -8.4, "slope_cm-1_per_GPa": -5.6, "kinetic_energy_and_motion": "O 47%, Ca 38%, Al 15%"}, {"frequency_cm-1": 94, "symmetry": "T2", "allowed_in": "Raman and infrared", "gruneisen_parameter": -4.0, "slope_cm-1_per_GPa": -3.9, "kinetic_energy_and_motion": "O 63%, Ca 29%"}, {"frequency_cm-1": 154, "symmetry": "T2", "allowed_in": "Raman and infrared", "gruneisen_parameter": -0.2, "slope_cm-1_per_GPa": -0.4, "kinetic_energy_and_motion": "S 39%, Ca 36%"}, {"frequency_cm-1": 178, "symmetry": "A1", "allowed_in": "Raman", "gruneisen_parameter": 1.63, "slope_cm-1_per_GPa": 3.0, "kinetic_energy_and_motion": "Ca 59%, O 41%"}, {"frequency_cm-1": 186, "symmetry": "A2", "allowed_in": "neither Raman nor infrared", "gruneisen_parameter": -0.84, "slope_cm-1_per_GPa": -1.6, "kinetic_energy_and_motion": "Al 73%, O 27%"}, {"frequency_cm-1": 190, "symmetry": "E", "allowed_in": "Raman", "gruneisen_parameter": 1.31, "slope_cm-1_per_GPa": 2.6, "kinetic_energy_and_motion": "Ca 95%"}, {"frequency_cm-1": 194, "symmetry": "T1", "allowed_in": "neither Raman nor infrared", "gruneisen_parameter": -0.85, "slope_cm-1_per_GPa": -1.7, "kinetic_energy_and_motion": "O 61%, Ca 24%, Al 15%"}, {"frequency_cm-1": 225, "symmetry": "T2", "allowed_in": "Raman and infrared", "gruneisen_parameter": 0.89, "slope_cm-1_per_GPa": 2.1, "kinetic_energy_and_motion": "O 49%, Ca 34%"}, {"frequency_cm-1": 246, "symmetry": "T2", "allowed_in": "Raman and infrared", "gruneisen_parameter": 2.72, "slope_cm-1_per_GPa": 7.0, "kinetic_energy_and_motion": "S 42%, Ca 41%, O 17%"}, {"frequency_cm-1": 269, "symmetry": "E", "allowed_in": "Raman", "gruneisen_parameter": 0.09, "slope_cm-1_per_GPa": 0.3, "kinetic_energy_and_motion": "O 84%, Al 16%"}, {"frequency_cm-1": 278, "symmetry": "A1", "allowed_in": "Raman", "gruneisen_parameter": 0.47, "slope_cm-1_per_GPa": 1.4, "kinetic_energy_and_motion": "O 63%, Ca 37%"}, {"frequency_cm-1": 286, "symmetry": "T1", "allowed_in": "neither Raman nor infrared", "gruneisen_parameter": 0.73, "slope_cm-1_per_GPa": 2.2, "kinetic_energy_and_motion": "Al 41%, O 37%, Ca 21%"}, {"frequency_cm-1": 313, "symmetry": "T2", "allowed_in": "Raman and infrared", "gruneisen_parameter": 0.65, "slope_cm-1_per_GPa": 2.1, "kinetic_energy_and_motion": "O 66%, Al 17%, Ca 16%"}, {"frequency_cm-1": 403, "symmetry": "T1", "allowed_in": "neither Raman nor infrared", "gruneisen_parameter": 0.48, "slope_cm-1_per_GPa": 2.0, "kinetic_energy_and_motion": "Al 45%, O 39%, Ca 15%"}, {"frequency_cm-1": 415, "symmetry": "T2", "allowed_in": "Raman and infrared", "gruneisen_parameter": 0.72, "slope_cm-1_per_GPa": 3.1, "kinetic_energy_and_motion": "O 53%, Al 43%"}, {"frequency_cm-1": 436, "symmetry": "T2", "allowed_in": "Raman and infrared", "gruneisen_parameter": 1.09, "slope_cm-1_per_GPa": 5.0, "kinetic_energy_and_motion": "O 59%, Al 30%"}, {"frequency_cm-1": 477, "symmetry": "E", "allowed_in": "Raman", "gruneisen_parameter": 0.35, "slope_cm-1_per_GPa": 1.7, "kinetic_energy_and_motion": "O 63%, Al 32%"}, {"frequency_cm-1": 517, "symmetry": "A1", "allowed_in": "Raman", "gruneisen_parameter": 1.52, "slope_cm-1_per_GPa": 8.2, "kinetic_energy_and_motion": "O 96%"}, {"frequency_cm-1": 550, "symmetry": "T1", "allowed_in": "neither Raman nor infrared", "gruneisen_parameter": 1.18, "slope_cm-1_per_GPa": 6.8, "kinetic_energy_and_motion": "O 64%, Al 35%"}, {"frequency_cm-1": 564, "symmetry": "E", "allowed_in": "Raman", "gruneisen_parameter": 1.37, "slope_cm-1_per_GPa": 8.1, "kinetic_energy_and_motion": "O 62%, Al 38%"}, {"frequency_cm-1": 660, "symmetry": "T2", "allowed_in": "Raman and infrared", "gruneisen_parameter": 0.96, "slope_cm-1_per_GPa": 6.7, "kinetic_energy_and_motion": "Al 66%, O 34%; stretches Al–O"}, {"frequency_cm-1": 702, "symmetry": "T2", "allowed_in": "Raman and infrared", "gruneisen_parameter": 0.91, "slope_cm-1_per_GPa": 6.7, "kinetic_energy_and_motion": "Al 62%, O 38%; stretches Al–O"}, {"frequency_cm-1": 803, "symmetry": "A2", "allowed_in": "neither Raman nor infrared", "gruneisen_parameter": 0.96, "slope_cm-1_per_GPa": 8.1, "kinetic_energy_and_motion": "O 73%, Al 27%; stretches Al–O"}, {"frequency_cm-1": 830, "symmetry": "T2", "allowed_in": "Raman and infrared", "gruneisen_parameter": 0.98, "slope_cm-1_per_GPa": 8.5, "kinetic_energy_and_motion": "O 73%, Al 27%; stretches Al–O"}, {"frequency_cm-1": 849, "symmetry": "T1", "allowed_in": "neither Raman nor infrared", "gruneisen_parameter": 0.99, "slope_cm-1_per_GPa": 8.8, "kinetic_energy_and_motion": "O 73%, Al 27%; stretches Al–O"}, {"frequency_cm-1": 873, "symmetry": "E", "allowed_in": "Raman", "gruneisen_parameter": 0.69, "slope_cm-1_per_GPa": 6.3, "kinetic_energy_and_motion": "O 86%; stretches Al–O"}, {"frequency_cm-1": 894, "symmetry": "T1", "allowed_in": "neither Raman nor infrared", "gruneisen_parameter": 0.76, "slope_cm-1_per_GPa": 7.1, "kinetic_energy_and_motion": "O 78%, Al 21%; stretches Al–O"}], "bulk_modulus_GPa": 96}, "ground_state": {"method": "r²SCAN", "program": "dft", "energy_above_hull_meV_per_atom": 11, "magnetic_order": "none"}, "notes_on_the_results": {"notes": ["A separate calculation of its harmonic spectrum, by frozen waves, found no imaginary mode at its own wavevectors."]}, "run_times": {"this_property": ["r²SCAN relaxation in a fixed cell, 3 runs (23 atoms, 5×5×5 k-mesh): from 10 s to 12 s (both of those: 4 steps) on 16 vCPUs, summing to 33 s.", "r²SCAN DFPT Γ-point phonons with their ground state, 3 runs (23 atoms, 3×3×3 k-mesh): 30 to 37 s each on 16 vCPUs (AMD EPYC), summing to 98 s.", "Together these used 35 vCPU-minutes."]}}